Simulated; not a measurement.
{"series": "The ions of TiBr2X, in the gas", "what_changes": "the ligand X", "about": "These values are gathered from the members' own records, and the series may have further members that aren't given here. A pair of members is compared in the methods that have both. The methods disagree on it if two put it in opposite orders, each by more than any stated margin, and it's otherwise too close to tell if one is within that margin. Signs are counted likewise. A percentage is null where the mean size is within the margin. Agreement between methods doesn't show that they're right.", "quantities": [{"quantity": "the vertical ionisation energy, in eV", "methods_and_checks": ["Single points in PySCF, in a triple-zeta basis with diffuse functions (quadruple zeta for CCSD(T)), on ωB97X-D3(BJ) structures, with a shared spin–orbit shift and, unless the value is vertical, zero-point energy. A member may never have been made. The check that follows covers only the members that are marked as within it. On 24 measured vertical ionisation energies of transition metals' compounds (d⁰ and d¹⁰ halides and oxides, metallocenes and two carbonyls), ωB97M-V is off by a mean of 0.22 eV (2.3%), which passes the limit of 5% that was set beforehand, as do its trends."], "members": [{"member": "TiCpBr2 (X = Cp)", "note": "ωB97M-V is 0.37 eV from CCSD(T) for this value, so the main value is unsure. CCSD(T) is unsure, since its triples move it by 0.63 eV for this value.", "ωB97M-V": 7.96, "PBE0-D3(BJ)": 7.74, "r²SCAN-D4": 7.49, "B2GP-PLYP-D3(BJ)": 7.39, "CCSD(T)": 7.58}, {"member": "TiClBr2 (X = Cl)", "note": "It's within the check. ωB97M-V is 0.46 eV from CCSD(T) for this value, so the main value is unsure. CCSD(T) is unsure, since its triples move it by 0.89 eV for this value.", "ωB97M-V": 9.27, "PBE0-D3(BJ)": 9.0, "r²SCAN-D4": 8.64, "B2GP-PLYP-D3(BJ)": 8.61, "CCSD(T)": 8.81}, {"member": "TiBr3 (X = Br)", "note": "It's within the check. ωB97M-V is 0.51 eV from CCSD(T) for this value, so the main value is unsure. CCSD(T) is unsure, since its triples move it by 0.92 eV for this value.", "ωB97M-V": 9.18, "PBE0-D3(BJ)": 8.89, "r²SCAN-D4": 8.53, "B2GP-PLYP-D3(BJ)": 8.45, "CCSD(T)": 8.67}], "agreement": {"margin": 0.05, "all methods": {"on_each_member's_sign": {"agree": 3, "disagree": 0}, "on_each_pair's_order": {"agree": 3, "disagree": 0}}, "PBE0-D3(BJ) against ωB97M-V": {"on_each_member's_sign": {"agree": 3, "disagree": 0}, "on_each_pair's_order": {"agree": 3, "disagree": 0}, "mean_difference": -0.26, "mean_absolute_difference_as_percent_of_the_mean_size": 3.0, "mean_absolute_difference_in_changes_between_members_as_percent_of_their_mean_size": 5.3}, "r²SCAN-D4 against ωB97M-V": {"on_each_member's_sign": {"agree": 3, "disagree": 0}, "on_each_pair's_order": {"agree": 3, "disagree": 0}, "mean_difference": -0.583, "mean_absolute_difference_as_percent_of_the_mean_size": 6.6, "mean_absolute_difference_in_changes_between_members_as_percent_of_their_mean_size": 13.7}, "B2GP-PLYP-D3(BJ) against ωB97M-V": {"on_each_member's_sign": {"agree": 3, "disagree": 0}, "on_each_pair's_order": {"agree": 3, "disagree": 0}, "mean_difference": -0.653, "mean_absolute_difference_as_percent_of_the_mean_size": 7.4, "mean_absolute_difference_in_changes_between_members_as_percent_of_their_mean_size": 12.2}, "CCSD(T) against ωB97M-V": {"on_each_member's_sign": {"agree": 3, "disagree": 0}, "on_each_pair's_order": {"agree": 3, "disagree": 0}, "mean_difference": -0.45, "mean_absolute_difference_as_percent_of_the_mean_size": 5.1, "mean_absolute_difference_in_changes_between_members_as_percent_of_their_mean_size": 9.9}}}, {"quantity": "the adiabatic ionisation energy, in eV", "methods_and_checks": ["Single points in PySCF, in a triple-zeta basis with diffuse functions (quadruple zeta for CCSD(T)), on ωB97X-D3(BJ) structures, with a shared spin–orbit shift and, unless the value is vertical, zero-point energy. A member may never have been made. Each ion has the lowest form that any start reached. Other isomers weren't searched for, and may lie lower. The check that follows covers only the members that are marked as within it. On 23 measured adiabatic ionisation energies of transition metals' compounds (small oxides, carbonyls, Cp compounds and three monofluorides), ωB97M-V is off by a mean of 0.22 eV (2.9%), which passes the limit of 5% that was set beforehand, as do its trends."], "members": [{"member": "TiCpBr2 (X = Cp)", "ωB97M-V": 7.85, "PBE0-D3(BJ)": 7.65, "r²SCAN-D4": 7.44, "B2GP-PLYP-D3(BJ)": 7.33, "CCSD(T)": 7.51}, {"member": "TiClBr2 (X = Cl)", "note": "ωB97M-V is 0.41 eV from CCSD(T) for this value, so the main value is unsure. CCSD(T) is unsure, since its triples move it by 0.80 eV for this value.", "ωB97M-V": 9.02, "PBE0-D3(BJ)": 8.78, "r²SCAN-D4": 8.47, "B2GP-PLYP-D3(BJ)": 8.45, "CCSD(T)": 8.61}, {"member": "TiBr3 (X = Br)", "note": "ωB97M-V is 0.44 eV from CCSD(T) for this value, so the main value is unsure. CCSD(T) is unsure, since its triples move it by 0.83 eV for this value.", "ωB97M-V": 8.94, "PBE0-D3(BJ)": 8.69, "r²SCAN-D4": 8.38, "B2GP-PLYP-D3(BJ)": 8.3, "CCSD(T)": 8.5}], "agreement": {"margin": 0.05, "all methods": {"on_each_member's_sign": {"agree": 3, "disagree": 0}, "on_each_pair's_order": {"agree": 3, "disagree": 0}}, "PBE0-D3(BJ) against ωB97M-V": {"on_each_member's_sign": {"agree": 3, "disagree": 0}, "on_each_pair's_order": {"agree": 3, "disagree": 0}, "mean_difference": -0.23, "mean_absolute_difference_as_percent_of_the_mean_size": 2.7, "mean_absolute_difference_in_changes_between_members_as_percent_of_their_mean_size": 4.3}, "r²SCAN-D4 against ωB97M-V": {"on_each_member's_sign": {"agree": 3, "disagree": 0}, "on_each_pair's_order": {"agree": 3, "disagree": 0}, "mean_difference": -0.507, "mean_absolute_difference_as_percent_of_the_mean_size": 5.9, "mean_absolute_difference_in_changes_between_members_as_percent_of_their_mean_size": 12.8}, "B2GP-PLYP-D3(BJ) against ωB97M-V": {"on_each_member's_sign": {"agree": 3, "disagree": 0}, "on_each_pair's_order": {"agree": 3, "disagree": 0}, "mean_difference": -0.577, "mean_absolute_difference_as_percent_of_the_mean_size": 6.7, "mean_absolute_difference_in_changes_between_members_as_percent_of_their_mean_size": 10.3}, "CCSD(T) against ωB97M-V": {"on_each_member's_sign": {"agree": 3, "disagree": 0}, "on_each_pair's_order": {"agree": 3, "disagree": 0}, "mean_difference": -0.397, "mean_absolute_difference_as_percent_of_the_mean_size": 4.6, "mean_absolute_difference_in_changes_between_members_as_percent_of_their_mean_size": 8.5}}}, {"quantity": "the adiabatic electron affinity, in eV", "methods_and_checks": ["Single points in PySCF, in a triple-zeta basis with diffuse functions (quadruple zeta for CCSD(T)), on ωB97X-D3(BJ) structures, with a shared spin–orbit shift and, unless the value is vertical, zero-point energy. A member may never have been made. Each ion has the lowest form that any start reached. Other isomers weren't searched for, and may lie lower. The check that follows covers only the members that are marked as within it. On 36 measured adiabatic electron affinities of transition metals' compounds (mostly oxides and carbonyls, with only two halides), ωB97M-V is off by a mean of 0.20 eV (9.8%), which passes the limit of 12% that was set beforehand, as do its trends."], "members": [{"member": "TiCpBr2 (X = Cp)", "ωB97M-V": 1.78, "PBE0-D3(BJ)": 1.63, "r²SCAN-D4": 1.54, "B2GP-PLYP-D3(BJ)": 1.5, "CCSD(T)": 1.54}, {"member": "TiClBr2 (X = Cl)", "ωB97M-V": 2.37, "PBE0-D3(BJ)": 2.2, "r²SCAN-D4": 1.99, "B2GP-PLYP-D3(BJ)": 2.14, "CCSD(T)": 2.13}, {"member": "TiBr3 (X = Br)", "ωB97M-V": 2.45, "PBE0-D3(BJ)": 2.25, "r²SCAN-D4": 2.03, "B2GP-PLYP-D3(BJ)": 2.18, "CCSD(T)": 2.19}], "agreement": {"margin": 0.05, "all methods": {"on_each_member's_sign": {"agree": 3, "disagree": 0}, "on_each_pair's_order": {"agree": 2, "disagree": 0, "too_close_to_tell": 1}}, "PBE0-D3(BJ) against ωB97M-V": {"on_each_member's_sign": {"agree": 3, "disagree": 0}, "on_each_pair's_order": {"agree": 2, "disagree": 0, "too_close_to_tell": 1}, "mean_difference": -0.173, "mean_absolute_difference_as_percent_of_the_mean_size": 7.9, "mean_absolute_difference_in_changes_between_members_as_percent_of_their_mean_size": 7.5}, "r²SCAN-D4 against ωB97M-V": {"on_each_member's_sign": {"agree": 3, "disagree": 0}, "on_each_pair's_order": {"agree": 2, "disagree": 0, "too_close_to_tell": 1}, "mean_difference": -0.347, "mean_absolute_difference_as_percent_of_the_mean_size": 15.8, "mean_absolute_difference_in_changes_between_members_as_percent_of_their_mean_size": 26.9}, "B2GP-PLYP-D3(BJ) against ωB97M-V": {"on_each_member's_sign": {"agree": 3, "disagree": 0}, "on_each_pair's_order": {"agree": 2, "disagree": 0, "too_close_to_tell": 1}, "mean_difference": -0.26, "mean_absolute_difference_as_percent_of_the_mean_size": 11.8, "mean_absolute_difference_in_changes_between_members_as_percent_of_their_mean_size": 7.5}, "CCSD(T) against ωB97M-V": {"on_each_member's_sign": {"agree": 3, "disagree": 0}, "on_each_pair's_order": {"agree": 3, "disagree": 0}, "mean_difference": -0.247, "mean_absolute_difference_as_percent_of_the_mean_size": 11.2, "mean_absolute_difference_in_changes_between_members_as_percent_of_their_mean_size": 3.0}}}, {"quantity": "the peak of the total cross section for ionisation by electrons, in Å²", "methods_and_checks": ["The binary-encounter-Bethe (BEB) model, on PySCF's Hartree–Fock orbitals with its threshold moved to DFT's ionisation energy, or on G₀W₀'s levels from ωB97X-D3(BJ). Both have core potentials beyond Ne. On 1 measured peak cross section of a transition metal's compound, BEB on Hartree–Fock's levels is off by 0.30 Å² (2.0%), but that is too few to judge."], "members": [{"member": "TiCpBr2 (X = Cp)", "BEB on Hartree–Fock's levels": 21.3, "BEB on G₀W₀'s levels": 23.9}, {"member": "TiClBr2 (X = Cl)", "BEB on Hartree–Fock's levels": 13.7, "BEB on G₀W₀'s levels": 15.2}, {"member": "TiBr3 (X = Br)", "BEB on Hartree–Fock's levels": 14.6, "BEB on G₀W₀'s levels": 16.1}], "agreement": {"BEB on G₀W₀'s levels against BEB on Hartree–Fock's levels": {"on_each_member's_sign": {"agree": 3, "disagree": 0}, "on_each_pair's_order": {"agree": 3, "disagree": 0}, "mean_difference": 1.87, "mean_absolute_difference_as_percent_of_the_mean_size": 11.3, "mean_absolute_difference_in_changes_between_members_as_percent_of_their_mean_size": 14.5}}}, {"quantity": "the mean static electronic polarisability, in Å³", "methods_and_checks": ["ωB97M-V without its VV10 term, in PySCF, with all electrons in x2c-TZVPPall and diffuse functions. The polarisability is the electronic part alone, from the dipole in small static fields. The check that follows covers only the members that are marked as within it. On 16 measured polarisabilities (of hydrides, halides, three metallocenes and OsO4), ωB97M-V is off by a mean of 0.31 Å³ (3.6%), which passes the limit of 6% that was set beforehand, as do its trends."], "members": [{"member": "TiCpBr2 (X = Cp)", "ωB97M-V": 19.0}, {"member": "TiClBr2 (X = Cl)", "ωB97M-V": 13.8}, {"member": "TiBr3 (X = Br)", "ωB97M-V": 15.0}]}]}